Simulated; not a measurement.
{"title": "Diffusion of Ir through RuTi, by Ti vacancies", "series": ["Guests in RuTi, on the Ti site", "Ir in intermetallic compounds, on a host atom's site"], "method": "Plane-wave PAW DFT in our DFT code, in a neutral periodic cell of the ideal crystal, of fixed size, at 0 K, with no zero-point energy or spin–orbit coupling. The learned potential PET-OMat-S 1.0 proposed starting structures, and gives none of the values. r²SCAN relaxed them with quicker settings: a 2×2×2 k-mesh, a smearing of 0.2 eV, coarser grids, larger cores for a host's late metals, and plane waves that fade out around 390 eV. r²SCAN's energies are single points at those structures, on a 5×5×5 mesh (interpolated from a coarser one) with that cutoff at 570 eV and a search for lower electronic and magnetic states, and are extrapolated from a smearing of 0.1 eV to none. PBEsol, RPBE and optB86b-vdW gave single points on the coarse mesh, with spin only where r²SCAN has moments and with those structures stretched to each one's own lattice, and take r²SCAN's correction for the mesh.", "search": "The potential found 12 forms and tried 63 paths between them. r²SCAN then made 12 relaxations, screened the saddles that could matter by single points, and made 6 climbing-image elastic bands, from bent starts. No saddle's vibrations were calculated. The search allows one vacancy, within 5.6 Å of the guest, and at most one host atom on a wrong site, so it leaves out clusters of vacancies. This is diffusion through the perfect lattice, while in a real film grain boundaries are often much faster.", "definitions": "The migration barrier is the highest saddle of the lowest path found on which the guest can travel without end, over the defect's lowest form. The pair has to travel as a whole, so the vacancy must also get round the guest, or leave it and come back. A binding energy is positive where the two attract. The activation energies are the highest saddle over the lone guest on its site, with and without the cost of making the vacancy, and hold at low temperature while few guests are paired. But where a vacancy costs less than the binding energy, most guests on these sites are paired in equilibrium, so the one with equilibrium vacancies counts from the pair, and equals the migration barrier. Clusters aren't allowed for. A guest that prefers another sort of site has to pay that difference too. A removed host atom goes to a reservoir at either of two limits. Each is where the host meets that pure element (hexagonal close-packed Ru; hexagonal close-packed Ti) or, if that comes first, where the other element's vacancies cost nothing. Each method has its own limits, which are named as in r²SCAN. These are outer bounds, which ignore antisites, the host's other compounds and any that the guest would form. A relaxation volume is by how much the defect would swell a free crystal, and directions are on the conventional cell's three axes.", "known_errors": "Against measurements, the main method's activation energies with equilibrium vacancies, taken at a pure element's chemical potential or midway between the two and not at these records' narrower limits, were 51% off on average (2.25 eV, and at worst 101% too high, for Mo in MoSi₂) for 10 cases in TiC, ZrC, NbC, NiAl, MoSi₂, TiSi₂, CoSi₂ and TiN, and 9 were too high. That misses our mark for the values. The other functionals erred alike. The cell's size and the search's limits explain a part. The rest, which wasn't tested, is probably that real samples are off stoichiometry, and diffuse by clusters of defects or along boundaries. So diffusion in a real film may be many decades faster. The barrier wasn't checked apart from the other terms. In tests, a final mesh 1.6 times as dense moved 9 barriers by 0.01 eV on average (0.4% of their size, and 0.03 eV at most), and 21 vacancies' formation energies by 0.03 eV on average (1.4% of their size, and 0.13 eV at most). Cells of twice the size moved 14 barriers by 0.09 eV on average (3.0% of their size, and 0.39 eV at most), and 12 vacancies' formation energies by 0.07 eV on average (2.3% of their size, and 0.29 eV at most). VASP in our DFT code's place moved 7 barriers by 0.01 eV on average (0.3% of their size, and 0.02 eV at most), and 4 vacancies' formation energies by 0.01 eV on average (0.3% of their size, and 0.02 eV at most). The search can miss a lower path or form. Of 53 routes that a test searched again, twice as hard and with other potentials, 4 ended with a saddle or a resting form over 0.1 eV lower, and 2 with one that much higher, by up to 23% of the barrier. Binding energies are less sure in proportion. The denser mesh moved 7 of them by 0.03 eV on average (9% of their size, and 0.06 eV at most), and the larger cells moved 10 by 0.04 eV (10%, and 0.14 eV at most).", "doubts": ["Some of these results are doubtful; see the notes after them."], "host": {"name": "RuTi", "structure": "CsCl type", "space_group": "Pm-3m (221)", "r²SCAN lattice constants, Å": [3.066, 3.066, 3.066], "r²SCAN bulk modulus, GPa": 229, "supercell": "108 sites, at least 13.01 Å from their images", "formation energy, eV per atom": {"r²SCAN": -0.85, "PBEsol": -0.75, "RPBE": -0.74, "optB86b-vdW": -0.76}, "r²SCAN mean Bader charges, e": {"Ru": -1.45, "Ti": 1.45}, "r²SCAN chemical potentials, in eV from the pure elements'": {"Ru-rich": {"Ru": 0.0, "Ti": -1.7}, "Ti-rich": {"Ru": -1.7, "Ti": 0.0}}}, "values": {"migration barrier, eV": {"r²SCAN": 2.74, "PBEsol": 2.69, "RPBE": 2.48, "optB86b-vdW": 2.57}, "vacancy's formation energy, eV": {"against pure Ti": {"r²SCAN": 3.86, "PBEsol": 3.66, "RPBE": 3.38, "optB86b-vdW": 3.44}, "Ru-rich": {"r²SCAN": 2.16, "PBEsol": 2.15, "RPBE": 1.9, "optB86b-vdW": 1.91}, "Ti-rich": {"r²SCAN": 3.86, "PBEsol": 3.66, "RPBE": 3.38, "optB86b-vdW": 3.44}}, "activation energy with equilibrium vacancies, eV": {"Ru-rich": {"r²SCAN": 4.47, "PBEsol": 4.62, "RPBE": 4.12, "optB86b-vdW": 4.35}, "Ti-rich": {"r²SCAN": 6.16, "PBEsol": 6.13, "RPBE": 5.6, "optB86b-vdW": 5.88}}, "binding energy of the lowest pair, eV": {"PBEsol": 0.22, "RPBE": 0.26, "optB86b-vdW": 0.13}, "activation energy at a fixed concentration of vacancies, eV": {"PBEsol": 2.47, "RPBE": 2.22, "optB86b-vdW": 2.44}, "r²SCAN binding energy of a pair 5.31 Å apart, partly with the quicker settings, eV": 0.17, "the path's highest hop that moves the guest": {"in which": "the guest moves 2.25 Å", "its top over the lowest pair, eV": {"r²SCAN": 1.65, "PBEsol": 1.43, "RPBE": 1.33, "optB86b-vdW": 1.35}}, "directions": "That barrier is for travel in all three dimensions."}, "rates": {"about": "Each is log₁₀ of a rate in s⁻¹, as ν exp(−E/kT) with that functional's energy. ν is 5.6 THz, the frequency in a sine-shaped well of the limiting hop's r²SCAN height, length and mass. That leaves out the entropy and the number of equivalent hops, which can add two or more decades, and an error of 0.1 eV is 0.75 decades at 400 °C.", "one pair's passages over the highest saddle": {"100 °C": {"r²SCAN": -24.2, "PBEsol": -23.6, "RPBE": -20.7, "optB86b-vdW": -22.0}, "400 °C": {"r²SCAN": -7.7, "PBEsol": -7.4, "RPBE": -5.8, "optB86b-vdW": -6.5}, "800 °C": {"r²SCAN": -0.1, "PBEsol": 0.1, "RPBE": 1.1, "optB86b-vdW": 0.7}}}, "the lowest form, in r²SCAN": {"form": "The guest is on a site of Ru, 0.02 Å from its centre. Empty or shared site: Ti (2.6 Å from the guest). An atom of Ru (2.7 Å from the guest) stands on a site of Ti.", "guest's nearest atoms' distances, Å": {"Ti": [2.62, 2.62, 2.64, 2.64, 2.65, 2.66], "Ru": [2.69, 3.05, 3.05, 3.05, 3.05, 3.06, 3.1]}, "guest's Bader charge, e": -1.59, "guest's Bader volume, Å³": 22.0, "guest's moment, μB": 0.0, "relaxation volume, Å³": -7.4, "atoms around the guest (x y z from it, Å)": "Ti -1.45 1.54 -1.55; Ti 1.55 1.54 1.46; Ti -1.47 -1.55 -1.55; Ti 1.55 -1.55 1.47; Ti -1.52 -1.54 1.52; Ti -1.54 1.54 1.53; Ru 1.56 -1.55 -1.56; Ru 3.05 0.00 -0.01; Ru 0.01 0.00 -3.05; Ru -3.05 -0.01 -0.01; Ru 0.01 -0.01 3.05; Ru -0.01 3.06 0.01; Ru -0.01 -3.10 0.01"}, "the highest saddle, in r²SCAN": {"on a hop in which": "an atom of Ti moves 2.89 Å", "that atom's nearest atoms' distances, Å": {"Ru": [2.34, 2.34, 2.41, 2.41]}, "guest's nearest atoms' distances, Å": {"Ru": [2.67, 2.67, 2.68, 2.68, 2.7, 2.7, 2.76, 2.76], "Ti": [2.85, 3.02, 3.03, 3.06, 3.06, 3.26]}, "guest's Bader charge, e": -0.83, "guest's Bader volume, Å³": 18.4, "guest's moment, μB": 0.0, "relaxation volume, Å³": -1.7, "atoms around the guest (x y z from it, Å)": "Ru 1.57 -1.50 -1.55; Ru 1.57 -1.50 1.55; Ru -1.44 -1.39 1.78; Ru -1.44 -1.39 -1.78; Ru -1.47 1.62 -1.57; Ru -1.47 1.62 1.57; Ru 1.62 1.61 -1.56; Ru 1.62 1.61 1.56; Ti -2.85 -0.04 0.00; Ti 3.02 0.03 0.00; Ti 0.08 3.03 0.00; Ti 0.10 0.09 3.05; Ti 0.10 0.09 -3.06; Ti -1.46 -2.92 0.00"}, "path": {"about": "Energies here are r²SCAN's with the quicker settings, over form A, which is the lowest with the final ones. These hops can be repeated without end, and each round advances the guest by 4.34 Å along [1 1 0] on average.", "forms": {"A": {"energy, eV": 0.0, "form": "The guest is on a site of Ru, 0.02 Å from its centre. Empty or shared site: Ti (2.6 Å from the guest). An atom of Ru (2.7 Å from the guest) stands on a site of Ti."}, "B": {"energy, eV": 0.09, "form": "The guest is on a site of Ru, 0.05 Å from its centre. Empty or shared site: Ti (2.7 Å from the guest). An atom of Ru (2.7 Å from the guest) stands on a site of Ti."}, "C": {"energy, eV": 0.81, "form": "The guest is on a site of Ti, 0.4 Å from its centre. Empty or shared site: Ru (2.3 Å from the guest). An atom of Ru (2.6 Å from the guest) stands on a site of Ti."}, "D": {"energy, eV": 0.18, "form": "The guest is on a site of Ti, 0.01 Å from its centre. Empty site: Ti (3.1 Å from the guest)."}, "E": {"energy, eV": 0.32, "form": "The guest is on a site of Ti, 0.05 Å from its centre. Empty site: Ti (4.3 Å from the guest)."}}, "hops": [{"from": "A", "to": "B", "in which": "an atom of Ti moves 2.91 Å", "top, eV": 2.62}, {"from": "B", "to": "A", "in which": "an atom of Ti moves 2.91 Å", "top, eV": 2.62}, {"from": "A", "to": "C", "in which": "the guest moves 2.25 Å", "top, eV": 1.73}, {"from": "C", "to": "D", "in which": "an atom of Ru moves 2.26 Å", "top, eV": 1.88}, {"from": "D", "to": "E", "in which": "an atom of Ti moves 2.89 Å", "top, eV": 2.77}, {"from": "E", "to": "D", "in which": "an atom of Ti moves 2.89 Å", "top, eV": 2.77}, {"from": "D", "to": "C", "in which": "an atom of Ru moves 2.26 Å", "top, eV": 1.88}, {"from": "C", "to": "A", "in which": "the guest moves 2.25 Å", "top, eV": 1.73}]}, "notes_on_the_results": {"doubts": ["A host atom's hop limits the path, and atoms can take wrong sites well under its top. Cycles with two host atoms on wrong sites weren't tried, so the barrier is an upper bound.", "The host's atoms are arranged otherwise in the lowest pair than round the lone vacancy. The other methods take r²SCAN's choice for each, which may itself make their binding energies differ."]}, "run_times": ["r²SCAN relaxation of the perfect supercell, in our DFT code (108 atoms): 68 s on 16 vCPUs (AMD EPYC).", "r²SCAN single points at the full cutoff, on the fine mesh with a search for lower electronic states, and on the coarse mesh, in our DFT code, 9 runs (107 to 108 atoms): 40 to 57 s each on one H100.", "single points in PBEsol, RPBE, optB86b-vdW, in our DFT code, 4 runs (107 to 108 atoms): 11 to 49 s each on one H100.", "relaxations of a reference crystal or molecule in each functional, in our DFT code, 8 runs (1 to 2 atoms): 8 to 21 s each on 8 vCPUs (AMD EPYC, AMD EPYC 9755).", "a search for forms and paths with the learned potential PET-OMat-S 1.0, which only proposes structures (107 atoms): 617 s on 8 vCPUs (AMD EPYC).", "a stretch of the search for the lowest path, which is many r²SCAN relaxations and elastic bands, in our DFT code (107 atoms): 365 s on one H100.", "a search for single sites' forms with the learned potential PET-OMat-S 1.0, which only proposes structures, 2 runs (107 to 108 atoms): 32 to 243 s each on 4 vCPUs (AMD EPYC, Intel Xeon).", "r²SCAN relaxations of one site, in our DFT code, 2 runs (107 to 108 atoms): 157 to 535 s each on 8 vCPUs (AMD EPYC, AMD EPYC 9755)."]}